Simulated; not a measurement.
{"formula": "Sr2ZnWO6", "space_group": "Fm-3m", "property": "Seebeck coefficient against doping and temperature", "of": {"carriers": "electrons"}, "method": {"name": "Boltzmann equation at a constant relaxation time, on HSE06's bands with spin–orbit coupling, as our own script fitted them to its levels and r²SCAN's", "program": "The DFT code and BoltzTraP2 26.3.1", "known_error": "In our only tests with gaps over 1 eV in r²SCAN, on three oxides and TiCoSb, whose gaps reach 2.2 eV, it fell short of all 14 measured coefficients, typically by a third."}, "notes": ["BoltzTraP2 interpolated the bands from 115 k-points that symmetry leaves distinct, and misses further points near the edges by about 2 meV.", "Each mass is that of one parabolic band with as many electrons and the same conductivity or Seebeck coefficient.", "While one sign of carrier conducts, the coefficient depends on how the relaxation time changes with energy, and not on its length. The second set of values has scattering in proportion to the density of states, which in doped crystals missed measurements by more, nearly always falling short, and sometimes had the wrong sign.", "Doping only moves the Fermi level in the static crystal's bands, which is crude at 10²¹ per cm³. Phonon drag and polarons are left out, and whether the crystal can be so doped or so heated isn't calculated.", "The remaining notes are on the crystal's structure and ground state.", "A real form can lie above another if it is made at high pressure or temperature. DFT can also misrank two forms, as r²SCAN puts rutile above anatase, and hcp Co above bcc.", "In a wide-gap oxide of Ti, V, Nb, Ta, Mo or W, the gap in r²SCAN is typically 0 to 15% below the measured edge of absorption, by our tests.", "With spin–orbit coupling a gap in r²SCAN is usually too narrow, so it needn't be nearer the real one than the gap without."], "caution": "Some of these results are doubtful; see the notes after them.", "structure": {"cell": {"a": 7.944}, "sites": [["Sr", "8c", 0.25, 0.25, 0.25], ["Zn", "4a", 0, 0, 0], ["W", "4b", 0.5, 0.5, 0.5], ["O", "24e", 0.2594, 0, 0]], "relaxed_in": "r²SCAN", "starting_structure": "a calculated one from the Materials Project"}, "values": {"net_doping_per_cm3": [1e+18, 1e+19, 1e+20, 1e+21], "seebeck_coefficient_microvolt_per_K": {"300 K": [-722, -524, -328, -149], "600 K": [-799, -601, -403, -208], "900 K": [-831, -633, -434, -236]}, "seebeck_coefficient_with_scattering_by_density_of_states_microvolt_per_K": {"300 K": [-652, -454, -260, -101], "600 K": [-752, -554, -357, -170], "900 K": [-801, -602, -405, -211]}, "conductivity_over_relaxation_time_1e18_per_ohm_m_s": {"300 K": [0.014, 0.14, 1.4, 13], "600 K": [0.011, 0.11, 1.1, 11], "900 K": [0.0091, 0.091, 0.91, 8.6]}, "fermi_level_above_the_conduction_band_bottom_eV": {"300 K": [-0.15, -0.09, -0.03, 0.05], "600 K": [-0.37, -0.25, -0.13, 0.0], "900 K": [-0.6, -0.42, -0.24, -0.05]}, "conductivity_mass_in_electron_masses": {"300 K": [2.0, 2.0, 2.0, 2.2], "600 K": [2.5, 2.5, 2.5, 2.7], "900 K": [3.1, 3.1, 3.1, 3.3]}, "seebeck_mass_in_electron_masses": {"300 K": [5.9, 5.9, 5.9, 6.0], "600 K": [5.3, 5.3, 5.3, 5.1], "900 K": [4.6, 4.6, 4.5, 4.4]}, "highest_power_factor_over_relaxation_time_1e10_W_per_m_K2_s": {"300 K": 29, "600 K": 46, "900 K": 48}, "doping_at_that_power_factor_per_cm3": {"300 K": 9e+20, "600 K": 1e+21, "900 K": 1e+21}, "seebeck_coefficient_at_that_power_factor_microvolt_per_K": {"300 K": -157, "600 K": -208, "900 K": -236}, "gap_of_these_bands_eV": 4.38}, "ground_state": {"method": "r²SCAN", "program": "dft", "energy_above_hull_meV_per_atom": 12, "magnetic_order": "none"}, "notes_on_the_results": {"notes": ["The bands are r²SCAN's, corrected by a fit to HSE06's own levels at 38 k-points. Near the edges the fit misses a point that is left out of it by about 7 meV, on average.", "The bands have a gap of 4.38 eV, against a gap of 3.17 eV in r²SCAN with spin–orbit coupling.", "Within 0.3 eV of their bottom, the conduction bands have minima at X (3 valleys) and at Γ (one valley, 0.05 eV higher). Valleys with a barrier of under 15 meV between them count as one.", "The highest power factor is sought among the dopings of 10¹⁷ to 10²¹ per cm³ that give the coefficient the carriers' own sign, and leave the Fermi level within 0.5 eV of the gap. At 600 and 900 K it is still rising at one of those limits.", "The remaining notes are on the crystal's structure and ground state.", "The crystal lies 12 meV per atom above another structure of this formula, a measured one (COD 1563083) in space group P2_1/c."]}, "run_times": {"this_property": ["r²SCAN+SOC single point with band energies, 4 runs (10 atoms, 4×4×4 k-mesh): from 14 s (bands at 8 k-points) to 17 s (bands at 20 k-points) on 4 vCPUs (AMD EPYC), summing to 62 s.", "r²SCAN+SOC single point with band energies (10 atoms, 4×4×4 k-mesh, bands at 96 k-points): 19 s on 16 vCPUs (AMD EPYC).", "Gaussian-process model of a hybrid's correction to the bands, 3 runs: 1 to 2 s each on 4 vCPUs (AMD EPYC), summing to 5 s.", "HSE06+SOC single point with band energies, 2 runs (10 atoms, 4×4×4 k-mesh, light settings): 58 s (bands at 18 k-points) and 68 s (bands at 12 k-points) on 16 vCPUs.", "BoltzTraP2, band interpolation and Boltzmann transport (10 atoms, 9 bands, 115 irreducible k-points): 8 s on 4 vCPUs (AMD EPYC).", "BoltzTraP2, band interpolation and search for valleys (10 atoms, 9 bands, 115 irreducible k-points): 4 s on 4 vCPUs (AMD EPYC).", "Together these used 44 vCPU-minutes."]}}